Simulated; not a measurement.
{"property": "adsorption energy", "adsorbate": "HBr", "adsorbate_name": "hydrogen bromide", "adsorbate_formula": "HBr", "surface": "α-quartz SiO₂(0001) with 9.7 geminal silanols per nm²", "series": ["Adsorption of the hydrides of Ge, As, Se and Br on α-quartz SiO₂(0001) with 9.7 geminal silanols per nm², changing the element", "Adsorption of the hydrogen halides on α-quartz SiO₂(0001) with 9.7 geminal silanols per nm², changing the halogen", "Adsorption of HBr on hydroxylated SiO₂, changing its form and face", "Adsorption of HBr on α-quartz SiO₂(0001), changing how the surface is ended"], "definition": "The energy of the slab with one adsorbate, less those of the relaxed clean slab and the free adsorbate, so that a negative one means binding. It has no zero-point, thermal or spin–orbit term.", "method": "Plane-wave PAW DFT, with a dipole correction and Gaussian smearing of 0.01 eV, extrapolated to none. r²SCAN+rVV10 relaxed the slabs at a cutoff of 570 eV with the Γ point. rev-vdW-DF2, RPBE-D3, HSE06-D3 and ωB97M-V are self-consistent single points on those structures, at 510 eV (570 for ωB97M-V). D3 is the dftd3 library's, with zero damping for RPBE and Becke–Johnson damping for HSE06. The free adsorbate is in a box, at Γ. The DFT code's cutoffs are the middle of a smooth edge, and its single points have its search for lower electronic states. The slab's runs have no spin, and that with the adsorbate was tested for a magnetic state.", "slab": "The slab was cut from the bulk crystal, with five planes of Si. Its lowest layers are held at the bulk's places, and their cut bonds are capped with OH. Its top was annealed with the learned potential PET-MAD-S 1.6, and r²SCAN+rVV10 then chose among several forms. Its cell has 35 Si, 84 O and 28 H, and one adsorbate on one side, which is 0.70 per nm².", "search": "The learned potential PET-MAD with D3 proposed poses from 80 starts and 24 further moves. DFT took a few steps in 10 trials, and went on to relax 4. The search was for the whole molecule, and didn't look for its reactions, whose products may lie much lower. Starts were put in contact, so a barrier may lie between the gas and a structure here.", "known_errors": "Against 14 measured energies of small molecules on hydroxylated silica, r²SCAN+rVV10 failed our check. It missed them by 0.51 eV on average (95% of their mean), mostly binding too strongly, and changes between like cases by 0.30 eV (326%). The other methods' errors in the energies were 83% in rev-vdW-DF2, 78% in RPBE-D3, 101% in HSE06-D3 and 93% in ωB97M-V. All but one of those cases set a powder against the best site of a small patch of glass, which has deep hollows and strained Si. They leave out additions across a Si–O bond, by a rule made after the first results. On quartz, the one crystal, r²SCAN+rVV10's error was 5%. None of those adsorbates had Br. In 76 adsorptions of molecules on silicon and, less often, its oxide and nitride, mostly weak ones, the mean differences from our values corrected to CCSD(T) were 8% (0.05 eV) for r²SCAN+rVV10, 10% for rev-vdW-DF2, 12% for ωB97M-V, 15% for RPBE-D3 and 17% for HSE06-D3. In 70 random cases, two searches that were at least as thorough as this one differed by over 0.05 eV in five (by up to 1.2 eV, or about 50%), and in a sixth only one of them found a minimum with the molecule whole. So a lower structure is missed in a few per cent or more. In 25 cases, 1.3 to 2 times the area moved the energy by 0.02 eV on average (1%), and 0.19 at most. In 27 cases on nine crystalline faces, a slab half as thick again moved it by 0.01 eV on average (1%) and 0.08 at most, but on rutile TiO₂(110) the thickness moved it by up to 0.3 eV (12%).", "adsorption_energy_eV": {"r²SCAN+rVV10": -0.28, "rev-vdW-DF2": -0.21, "RPBE-D3": -0.23, "HSE06-D3": -0.27, "ωB97M-V": -0.26}, "agreement": "The 5 functionals agree on the sign. They span 0.07 eV, or 25% of r²SCAN+rVV10's value.", "in_r²SCAN+rVV10": {"geometry": {"about": "A bond here is a distance within 0.4 Å of the sum of two covalent radii, or 0.3 Å with H.", "binding": "No atom of it is within bonding distance of the surface. It donates 1 hydrogen bond.", "hydrogen_bonds_ang": [{"adsorbate Br–H···O": 2.07}], "height_of_its_lowest_Br_over_the_outermost_O_ang": 2.33, "its_most_changed_bonds_free_and_adsorbed_ang": {"Br–H": [[1.418, 1.43]]}, "largest_move_in_the_slab_but_for_H_ang": {"O": 0.07}, "shortest_distance_to_its_periodic_images_ang": 11.61}, "parts_of_the_energy_eV": {"straining_the_slab": 0.03, "straining_the_adsorbate": 0.0, "joining_the_two_in_those_shapes": -0.31}, "rVV10's_term_within_the_whole_eV": -0.12, "bader_charges_e": {"net_on_the_adsorbate's_atoms": 0.0, "at_its_closest_bonds_before_and_after": {"adsorbate H": [0.13, 0.19], "surface O (which had bonds to 1 H and 1 Si)": [-1.47, -1.47]}}, "dipole_of_the_free_adsorbate_debye": 0.83, "shift_of_the_vacuum_level_on_adsorption_eV": 0.07, "vibrations": {"about": "Harmonic and unscaled. The slab is fixed. Modes against the surface are rough, and those under 100 cm⁻¹ aren't listed.", "free_per_cm": [2640], "adsorbed_per_cm": [2496, 377, 310], "change_of_zero_point_energy_on_adsorption_eV": 0.04}, "other_relaxed_structures": [{"binding": "No atom of it is within bonding distance of the surface. It donates 1 hydrogen bond and accepts 1 hydrogen bond.", "energy_from_the_same_zero_eV": -0.27}], "structure": {"about": "In Å, from the slab's nearest atom, with z along the outward normal.", "cell_ang": [[12.878, 0.0, 0.0], [-6.439, 11.153, 0.0], [0.0, 0.0, 26.0]], "adsorbate": ["Br 2.53 0.59 2.18", "H 1.25 0.29 1.63"], "nearest_atoms_of_the_slab": ["O 0.00 0.00 0.00", "H 0.28 1.82 -0.16", "H -0.96 -0.19 -0.03", "Si 0.93 -0.87 -1.04", "O 0.72 2.68 -0.33", "O 1.66 -2.13 -0.35", "H 2.81 3.02 0.11", "O 2.17 0.05 -1.52", "H 4.96 0.24 -0.09", "H 3.69 -1.71 0.04", "O 3.74 3.27 0.00", "O 4.65 -1.53 0.00", "H 1.25 -2.99 -0.15", "O 5.38 1.10 -0.31"]}}, "orbital_levels_from_the_vacuum_eV": {"about": "A thin slab's edges differ from a thick crystal's, and may be those of either face. An empty level within 1.2 eV of the vacuum is left out.", "r²SCAN+rVV10": {"clean_slab_over_the_whole_zone": {"highest_filled": -8.37, "lowest_empty": -1.91}, "free_adsorbate": {"highest_filled": -7.74}, "with_the_adsorbate_on_the_mesh": {"highest_filled": -7.81, "lowest_empty": -1.98, "shares_of_those_on_the_adsorbate": [0.93, 0.01]}}, "HSE06": {"clean_slab_over_the_whole_zone": {"highest_filled": -9.29, "lowest_empty": -1.64}, "free_adsorbate": {"highest_filled": -8.37}, "with_the_adsorbate_on_the_mesh": {"highest_filled": -8.4, "lowest_empty": -1.72, "shares_of_those_on_the_adsorbate": [0.94, 0.02]}}}, "runs_below": "They are those on the slab with its adsorbate, and any that ran out of memory. The references' had like inputs, and are left out with their warnings. The first steps were stopped after six on purpose, which the DFT code can call a failure.", "run_times": ["search for poses with the learned potential PET-MAD-S 1.6.0 and D3 (149 atoms): 1,157 s on 16 vCPUs (AMD EPYC).", "r²SCAN+rVV10 first steps from several poses in the DFT code, 3 runs (149 atoms): 176 to 305 s each on 8 vCPUs (AMD EPYC).", "r²SCAN+rVV10 relaxation, 2 runs (149 atoms): 113 to 165 s each on 8 vCPUs (AMD EPYC).", "r²SCAN+rVV10 forces at displaced structures, for vibrations, in the DFT code (149 atoms): 255 s on 8 vCPUs (AMD EPYC).", "r²SCAN+rVV10 single point, 2 runs (149 atoms): 99 to 188 s each on 8 vCPUs (AMD EPYC).", "rev-vdW-DF2 and RPBE single points (149 atoms): 41 s on 8 vCPUs (AMD EPYC).", "HSE06 single point (149 atoms): 15 s on one H100.", "ωB97M-V single point (149 atoms): 24 s on one H100."]}